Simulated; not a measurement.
{"formula": "Ti2RuIn", "space_group": "P4/mmm", "property": "orbital make-up of the electronic states", "method": {"name": "r²SCAN, with Löwdin's projections of the states", "program": "our DFT code", "known_error": "In our tests on 61 crystals, our DFT code and VASP agreed within 0.05 eV on a centre and 1 point on a share nine times in ten, but another choice of orbitals often changes a share by 10 to 60% of itself, and typically moves a centre by 0.1 eV, or by 0.3 for an early metal's d and 0.7 for a metal's p."}, "notes": ["Our DFT code projects the states on free atoms' orbitals, made orthogonal by Löwdin's method, and our own script averages over energy, so counts and shares are approximate.", "A shell's centre is the mean energy of the middle 80% of its filled states, over all its element's atoms, and its marks are the means around their 10% and 90% points. Its count includes its share of the bonds, so a formally empty shell has one too.", "Energies are from the Fermi level, and states are counted down to −12 eV, or −17 for Ti 3d, In 5s and In 5p. A shell may have gaps between its marks, so its centre is a mean and needn't be a level. Weight in a distant band can pull a mark far out, and the centre too.", "Densities of states are of both spins, and are converged to about 5%, except beside narrow peaks and in dips. Those at the Fermi level are averaged over about 0.1 eV, so beside a steep edge they take in its tail.", "The rest of the states lies in shells that aren't named, such as most elements' outer s, or in no orbital, as between the atoms. Most metals' empty p shells aren't projected on, so their neighbours' counts and shares take in part of that weight.", "These states are calculated without spin–orbit coupling, which would split In 5p."], "structure": {"cell": {"a": 3.029, "c": 7.368}, "sites": [["Ti", "2g", 0, 0, 0.208], ["Ru", "1c", 0.5, 0.5, 0], ["In", "1d", 0.5, 0.5, 0.5]], "relaxed_in": "r²SCAN", "starting_structure": "a calculated one from the Alexandria database"}, "values": {"filled_shells": {"Ti 3d": {"electrons_per_atom": 2.8, "centre_eV": -2.13, "lower_mark_eV": -4.4, "upper_mark_eV": -0.3}, "Ru 4d": {"electrons_per_atom": 7.4, "centre_eV": -3.18, "lower_mark_eV": -4.5, "upper_mark_eV": -1.7}, "In 5s": {"electrons_per_atom": 1.1, "centre_eV": -6.41, "lower_mark_eV": -9.1, "upper_mark_eV": -2.9}, "In 5p": {"electrons_per_atom": 2.5, "centre_eV": -3.23, "lower_mark_eV": -7.2, "upper_mark_eV": -0.9}}, "states_at_the_fermi_level_per_eV_per_atom": 0.85, "mean_states_per_eV_per_atom_in_ranges_from_the_fermi_level": {"−1.5 to 0 eV": 0.61, "−0.3 to 0 eV": 0.63, "0 to 0.3 eV": 1.06, "0 to 1.5 eV": 1.23}, "shares_at_the_fermi_level_percent": {"Ti 3d": 79, "Ru 4d": 10, "In 5p": 5, "the rest": 7}, "states_at_the_fermi_level_per_eV_per_atom_of_its_element": {"Ti 3d": 1.33, "Ru 4d": 0.33, "In 5s": 0.008, "In 5p": 0.16}}, "ground_state": {"method": "r²SCAN", "program": "our DFT code", "energy_above_hull_meV_per_atom": 109, "magnetic_order": "none"}, "notes_on_the_results": {"notes": ["Within 1.5 eV of the Fermi level the density of states, per eV and atom and averaged over about 0.1 eV, is highest (2.06) at +0.90 eV. It stays above half of that from +0.68 to +1.18 eV. Within 1.5 eV of the Fermi level it is lowest (0.51) at −0.60 eV."]}, "run_times": {"this_property": ["Our DFT code, r²SCAN single point with density of states (4 atoms, 720 k-points, 4,356-point k-mesh for the density of states): 25 s on 4 vCPUs (Intel Xeon)."]}}